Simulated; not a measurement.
{"property": "core-level binding energies and their shifts (XPS)", "surface": "bare monoclinic HfO₂(001)", "species": "AlCl3 (aluminium trichloride), adsorbed whole. 2 of its Cl are each bonded to 2 Hf of the surface; its Al is bonded to 2 O of the surface.", "structure_from": "r²SCAN+rVV10 in our DFT code relaxed it, after a search with a learned potential. It's the lowest structure found in which the adsorbate stays whole, but the search also met a lower product of a reaction. In that functional it lies at -3.65 eV from the clean slab and the free adsorbate.", "series": ["Core levels after adsorption of the methylaluminium chlorides on bare monoclinic HfO₂(001), changing the number of Cl", "Core levels after adsorption of compounds of Al on bare monoclinic HfO₂(001), changing the ligands", "Core levels after adsorption of AlCl3 on bare HfO₂, changing its form and face", "Core levels after adsorption of AlCl3 on monoclinic HfO₂(001), changing how the surface is ended"], "slab": "The slab was cut from the bulk crystal, with 4 trilayers, of which the lowest is held. Its back is bare and relaxed. Here its cell has 64 O, 32 Hf, Al and 3 Cl in all, on 1.06 nm², which makes 0.95 of the added species per nm². The clean face is metastable, as a rearranged form of a slab of 96 atoms lies about 0.4 eV lower in r²SCAN+rVV10.", "definition": "A binding energy is the energy that takes one electron out of that atom's core shell, with the other electrons relaxed and the nuclei held, as in the main line of an X-ray photoelectron spectrum (XPS). It counts from the clean face's vacuum level, with the substrate's own lines held where they are on the clean face, as spectra are aligned in practice. A measured spectrum counts from the sample's Fermi level, and so lies several eV lower, so it's the distances between the lines here, the substrate's included, that compare with one. A shift is this line less the other, so that a positive one is a higher binding energy. Its initial-state part is the change in the depth of the shell's Kohn–Sham level without a hole, and its final-state part is the rest, which is negative where the hole is better screened. Satellites, multiplets and vibrations are left out.", "method": "Plane-wave PAW DFT in VASP 6.6.1, in r²SCAN, HSE06 and PBEsol, all on that one structure, with a cutoff of 450 eV, real-space projectors, Gaussian smearing of 0.05 eV, the Γ point, and the Coulomb kernel cut off across the vacuum. The PAW files are O, Hf_sv_GW, Al_GW and Cl_GW. Each energy is the difference of two self-consistent total energies, with and without the hole (ΔSCF). The hole is spherical and has no spin, and the rest of the core is frozen. The runs have no spin. The electron leaves the slab. Our own classical correction turns the thin slab, with a hole in every cell, into a thick solid with one hole. It treats the hole as a charge in a layered dielectric (after Komsa and Pasquarello, Phys. Rev. Lett. 110, 095505, 2013), whose permittivity is the slab's own answer to a field in r²SCAN. With a hole the bands' fillings are held, with few or no empty bands, so VASP's warnings of too few bands and of their order are expected. The energy is minimised until a step gains under 3 meV, or for at most 16 steps (twice, if those still gain over 30), in PBEsol from the ground state's orbitals, and then in each other functional from the last one's. That aims at the state which grows out of the ground state, though where the hole pulls an empty level down, electrons can drift into it. Charges are Bader's, from critic2, and count the hole's own. They're only a rough guide to a shift, since a hole makes its atom's basin swell, and the border between two atoms of one element moves easily. So a species' gain of Bader electrons overstates what the hole draws from the slab, most of all where its atom is bonded to the surface. A bond here is a distance within about 0.4 Å of the sum of two covalent radii.", "scale": "The calculation gives only differences, so each functional is made to match one measured line of each element, which no shift depends on: Al 2p3/2 at 72.7 eV from the Fermi level in aluminium (as given by Preobrajenski et al., 2021), with HSE06 made to match r²SCAN on AlCl3 gas instead; Cl 2p3/2 at 207.39 eV in HCl gas (as given by Beach, 1985); Hf 4f7/2 at 14.2 eV from the Fermi level in hafnium (as given by the X-Ray Data Booklet), with HSE06 made to match r²SCAN on HfCl4 gas instead; O 1s at 539.9 eV in H2O gas (as given by Ozaki et al., 2016). ", "known_errors": "Our lab check was on OH, water and small molecules on oxides, half of them on TiO₂. r²SCAN missed 14 measured shifts between two lines of one element in one sample by 0.30 eV on average, or 11% of their mean size (HSE06 by 0.31 eV and PBEsol by 0.29 eV), and by 1.1 at most, and had the right sign in 14 of the 14 of 0.2 eV or more. It missed 4 distances between lines of unlike elements by 0.34 eV on average, or 0.16% (HSE06 by 0.26 eV and PBEsol by 0.53 eV), and by 0.5 at most. That met our own marks. It had no case like this one, with such a species on this sort of substrate, so these values' errors may be larger. A transition metal's own line in a compound is less sure: r²SCAN missed 6 measured shifts of Ti, Cr, Fe and Co between gases by 0.45 eV on average, or 18% (HSE06 by 0.30 eV). The scale of Al and Hf is set in a metallic crystal, and carries over to other materials less well. On such scales r²SCAN's binding energies of gases were off from measurements by -0.1 to +0.1 eV for Sn, -1.2 to -0.3 eV for Ti, -1.1 to -0.3 eV for Cr, +0.3 to +0.4 eV for Fe and +0.2 to +0.9 eV for Co (at most 0.3%), and no other element was tested. A distance between such a line and another element's has that error too, and shifts between like compounds should be surer. On the molecules by which we chose the PAW files, r²SCAN's shifts differed on average from those of all-electron PySCF, whose whole core relaxes, by 0.15 eV for Al (6%; 6 molecules; 0.09 eV in the final-state part alone), 0.09 eV for Cl (3%; 7 molecules; 0.03 eV in the final-state part alone), 0.04 eV for Hf (2%; 3 molecules; 0.25 eV in the final-state part alone) and 0.03 eV for O (2%; 8 molecules; 0.05 eV in the final-state part alone). In tests on a few insulators and semiconductors, a line moved by 0.03 eV on average and 0.16 at most with the holes twice as far apart, at the same coverage (21 holes, in PBEsol); by 0.03 eV on average and 0.10 at most with a thicker slab (9 holes, in PBEsol); by 0.01 eV on average and 0.08 at most with a finer k-mesh (15 holes, in PBEsol); by 0.03 eV on average and 0.13 at most with a cutoff of 600 eV and exact projectors (9 holes, in r²SCAN). Between our thin slabs of one compound, the distance of the substrate's own lines from each other varies by up to about 0.4 eV (0.7 in SrTiO₃). No shift of a surface species from a free molecule was checked against measurements, and such a one also has the error of the face's vacuum level. The lines are for this coverage, and include the field of the species in the other cells. In three PBEsol tests outside metals, a quarter of the coverage moved a line by 0.14 to 0.37 eV, or 14 to 27% of the species' change to the vacuum level. A line also depends on its structure: bonds 0.02 Å shorter moved one molecule's Hf 4f by 0.22 eV.", "substrate": {"about": "Its own lines are of a hole on one atom near the clean slab's middle, which is only 5 Å under its outermost atoms, moved by their initial-state shifts to the mean of that element's atoms there.", "binding_energy_eV": {"Hf 4f7/2": {"r²SCAN": 22.11, "HSE06": 22.1, "PBEsol": 21.76}, "O 1s": {"r²SCAN": 536.05, "HSE06": 536.04, "PBEsol": 536.18}}, "standard_deviation_of_those_atoms'_levels_in_r²SCAN_eV": {"Hf": 0.02, "O": 0.19}, "electronic_permittivity_in_the_slab's_middle_in_r²SCAN": 4.2, "change_of_the_vacuum_level_from_the_clean_face's_in_r²SCAN_eV": 0.88}, "lines": [{"line": "Al 2p3/2", "atom": "Al1", "which_is": "Al in AlCl3, bonded to 3 Cl, and to 2 O of the surface", "atoms_like_it_with_itself": 1, "bond_lengths_ang": {"Cl": [2.14, 2.26, 2.39], "surface O": [1.83, 1.84]}, "height_over_the_clean_face's_outermost_heavy_atom_ang": 1.1, "binding_energy_eV": {"r²SCAN": 79.82, "HSE06": 79.78, "PBEsol": 79.57}, "shifts": [{"from": "free AlCl3's Al bonded to 3 Cl", "eV": {"r²SCAN": -2.82, "HSE06": -2.86, "PBEsol": -2.84}, "initial-state_part_in_r²SCAN_eV": -1.47, "final-state_part_in_r²SCAN_eV": -1.35}], "in_r²SCAN": {"bader_charge_without_and_with_the_hole_e": [2.44, 2.7], "species'_gain_of_bader_electrons_with_the_hole": 0.34, "correction_for_the_hole's_images_already_included_eV": 3.27}}, {"line": "Cl 2p3/2", "atom": "Cl2", "which_is": "Cl in AlCl3, bonded to Al, and to 2 Hf of the surface", "atoms_like_it_with_itself": 1, "bond_lengths_ang": {"Al": [2.26], "surface Hf": [2.63, 3.06]}, "height_over_the_clean_face's_outermost_heavy_atom_ang": 1.2, "binding_energy_eV": {"r²SCAN": 204.47, "HSE06": 204.48, "PBEsol": 204.51}, "shifts": [{"from": "free AlCl3's Cl bonded to Al", "eV": {"r²SCAN": -1.96, "HSE06": -1.95, "PBEsol": -1.93}, "initial-state_part_in_r²SCAN_eV": -0.33, "final-state_part_in_r²SCAN_eV": -1.63}], "in_r²SCAN": {"bader_charge_without_and_with_the_hole_e": [-0.75, -0.02], "species'_gain_of_bader_electrons_with_the_hole": 0.22, "correction_for_the_hole's_images_already_included_eV": 3.22}}, {"line": "Cl 2p3/2", "atom": "Cl3", "which_is": "Cl in AlCl3, bonded to Al, and to 2 Hf of the surface", "atoms_like_it_with_itself": 1, "bond_lengths_ang": {"Al": [2.39], "surface Hf": [2.53, 2.8]}, "height_over_the_clean_face's_outermost_heavy_atom_ang": 1.0, "binding_energy_eV": {"r²SCAN": 204.76, "HSE06": 204.78, "PBEsol": 204.79}, "shifts": [{"from": "free AlCl3's Cl bonded to Al", "eV": {"r²SCAN": -1.67, "HSE06": -1.65, "PBEsol": -1.65}, "initial-state_part_in_r²SCAN_eV": 0.05, "final-state_part_in_r²SCAN_eV": -1.72}], "in_r²SCAN": {"bader_charge_without_and_with_the_hole_e": [-0.72, -0.02], "species'_gain_of_bader_electrons_with_the_hole": 0.25, "correction_for_the_hole's_images_already_included_eV": 3.18}}, {"line": "Cl 2p3/2", "atom": "Cl4", "which_is": "Cl in AlCl3, bonded to Al", "atoms_like_it_with_itself": 1, "bond_lengths_ang": {"Al": [2.14]}, "height_over_the_clean_face's_outermost_heavy_atom_ang": 3.2, "binding_energy_eV": {"r²SCAN": 203.51, "HSE06": 203.52, "PBEsol": 203.58}, "shifts": [{"from": "free AlCl3's Cl bonded to Al", "eV": {"r²SCAN": -2.92, "HSE06": -2.91, "PBEsol": -2.86}, "initial-state_part_in_r²SCAN_eV": -1.78, "final-state_part_in_r²SCAN_eV": -1.14}], "in_r²SCAN": {"bader_charge_without_and_with_the_hole_e": [-0.8, 0.03], "species'_gain_of_bader_electrons_with_the_hole": 0.18, "correction_for_the_hole's_images_already_included_eV": 3.57}}, {"line": "Hf 4f7/2", "atom": "Hf5", "which_is": "surface Hf bonded to 6 O, and to Cl of the species", "atoms_like_it_with_itself": 2, "bond_lengths_ang": {"O": [1.96, 2.0, 2.12, 2.17, 2.19, 2.51], "species Cl": [3.06]}, "height_over_the_clean_face's_outermost_heavy_atom_ang": -1.1, "binding_energy_eV": {"r²SCAN": 22.34, "HSE06": 22.34, "PBEsol": 21.97}, "shifts": [{"from": "the substrate's own line", "eV": {"r²SCAN": 0.22, "HSE06": 0.24, "PBEsol": 0.21}, "initial-state_part_in_r²SCAN_eV": 0.09, "final-state_part_in_r²SCAN_eV": 0.13}], "in_r²SCAN": {"bader_charge_without_and_with_the_hole_e": [2.61, 2.74], "correction_for_the_hole's_images_already_included_eV": 2.94}}, {"line": "O 1s", "atom": "O6", "which_is": "surface O bonded to 2 Hf, and to Al of the species", "atoms_like_it_with_itself": 2, "bond_lengths_ang": {"Hf": [2.1, 2.4], "species Al": [1.83]}, "height_over_the_clean_face's_outermost_heavy_atom_ang": -0.1, "binding_energy_eV": {"r²SCAN": 535.84, "HSE06": 535.81, "PBEsol": 535.93}, "shifts": [{"from": "the substrate's own line", "eV": {"r²SCAN": -0.21, "HSE06": -0.23, "PBEsol": -0.25}, "initial-state_part_in_r²SCAN_eV": -0.4, "final-state_part_in_r²SCAN_eV": 0.19}], "in_r²SCAN": {"bader_charge_without_and_with_the_hole_e": [-1.46, -0.86], "range_of_the_like_atoms'_initial-state_shifts_from_this_one_eV": [0.0, 0.11], "correction_for_the_hole's_images_already_included_eV": 3.06}}, {"line": "Hf 4f7/2", "atom": "Hf7", "which_is": "surface Hf bonded to 5 O, and to Cl of the species", "atoms_like_it_with_itself": 2, "bond_lengths_ang": {"O": [1.98, 2.03, 2.03, 2.14, 2.41], "species Cl": [2.53]}, "height_over_the_clean_face's_outermost_heavy_atom_ang": -0.9, "binding_energy_eV": {"r²SCAN": 22.27, "HSE06": 22.28, "PBEsol": 21.9}, "shifts": [{"from": "the substrate's own line", "eV": {"r²SCAN": 0.16, "HSE06": 0.18, "PBEsol": 0.15}, "initial-state_part_in_r²SCAN_eV": 0.05, "final-state_part_in_r²SCAN_eV": 0.11}], "in_r²SCAN": {"bader_charge_without_and_with_the_hole_e": [2.59, 2.7], "range_of_the_like_atoms'_initial-state_shifts_from_this_one_eV": [0.0, 0.11], "correction_for_the_hole's_images_already_included_eV": 2.96}}], "agreement_of_the_functionals": {"shifts_whose_sign_they_agree_on": 7, "shifts_whose_sign_they_disagree_on": 0, "their_mean_span": "0.04 eV, or 3% of the shifts' mean size"}, "clean_face's_top_atoms'_binding_energies_in_r²SCAN_eV": ["O bonded to 2 Hf, 0.3 Å deep: 535.15", "Hf bonded to 5 O, 0.9 Å deep: 22.14", "Hf bonded to 6 O, 1.1 Å deep: 21.97", "O bonded to 3 Hf, 1.7 Å deep: 536.33", "O bonded to 4 Hf, 2.0 Å deep: 536.36", "O bonded to 4 Hf, 2.6 Å deep: 536.13"], "structure": {"about": "In Å, with z along the outward normal. The atoms with lines are numbered, and the rest of the species and the slab's nearest atoms follow.", "cell_ang": [[10.179, 0.0, 0.0], [0.0, 10.368, 0.0], [0.0, 0.0, 24.0]], "atoms": ["Al1 0.00 0.00 0.00", "Cl2 -1.67 1.52 0.13", "Cl3 1.83 -1.54 -0.08", "Cl4 0.01 -0.27 2.12", "Hf5 -0.02 2.63 -2.19", "O6 -0.89 -1.04 -1.21", "Hf7 2.58 -0.04 -1.97", "O 1.04 1.11 -1.03", "O -1.11 4.07 -1.42", "O 3.59 1.49 -2.71", "O -1.45 1.39 -2.83", "O 1.78 -1.48 -3.15", "O 4.29 -1.05 -1.54", "Hf 0.22 -2.56 -2.14", "O 1.58 3.70 -3.08", "O -0.73 3.46 -4.07", "Hf -2.78 0.27 -1.91", "O 1.29 1.08 -3.66", "O -4.15 1.43 -1.15", "O 1.10 -4.08 -1.13", "O -0.60 -1.70 -4.01", "O -3.32 -1.40 -3.04", "O -1.36 -3.68 -2.68", "Hf -2.31 2.23 -4.60", "O 4.50 -1.80 -4.17", "Hf 2.75 2.24 -4.54", "Hf 0.50 4.82 -4.91"]}, "run_times": ["the ground state of a slab in VASP, in PBEsol and then r²SCAN and then HSE06, with its answer to a field (100 atoms): 2,163 s on 16 vCPUs (AMD EPYC).", "a core hole of a slab in VASP, in PBEsol and then r²SCAN and then HSE06, 7 runs (100 atoms): 935 to 1,723 s each on 16 vCPUs (AMD EPYC, Intel Xeon)."]}